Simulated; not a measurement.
{"formula": "Bi3ReO8", "space_group": "I2_13", "property": "electric field gradients and quadrupole couplings", "method": {"name": "r²SCAN", "program": "dft", "known_error": "In our tests on 74 crystals, 83 quadrupole couplings of various elements lay typically 10% from the measured ones, and within 25% four times in five, though small ones can be far off."}, "notes": ["The gradients are for atoms at rest. Vzz is the tensor's principal value of largest size. A coupling is the size of eQVzz/h, for the isotope's tabulated quadrupole moment Q (Stone, IAEA, INDC(NDS)-0833, 2021, and for Bi arXiv:2503.19488). A site's number counts its element's sites in the structure's order. The gradients are calculated with harder PAW data than usual, which can change the gradients at elements other than Bi by about a tenth.", "Spin–orbit coupling is left out, which can move the gradients at and beside Bi and Re. In our tests it moved some heavy elements' by next to nothing, and Bi's in Bi₂Se₃ by over half."], "structure": {"cell": {"a": 11.581}, "sites": [["Bi", "24c", 0.0994, 0.1341, 0.6143], ["Re", "8a", 0.1301, 0.1301, 0.1301], ["O", "8a", 0.2169, 0.2169, 0.2169], ["O", "8a", 0.4703, 0.4703, 0.4703], ["O", "12b", 0.4782, 0, 0.25], ["O", "12b", 0.7181, 0, 0.25], ["O", "24c", 0.0073, 0.3792, 0.1877]], "relaxed_in": "r²SCAN", "starting_structure": "a calculated one from the Materials Project"}, "values": {"sites": {"Bi": {"Vzz_1e21_V_per_m2": -40.6, "asymmetry": 0.68, "Vzz_axis": "at 41° to its shortest bond (to O)", "isotope": "209Bi", "quadrupole_coupling_size_MHz": 414, "highest_NQR_line_MHz": 66.4}, "Re": {"Vzz_1e21_V_per_m2": -3.28, "asymmetry": 0.0, "isotope": "187Re", "quadrupole_coupling_size_MHz": 154, "highest_NQR_line_MHz": 46.2}, "O1": {"Vzz_1e21_V_per_m2": 3.17, "asymmetry": 0.0, "isotope": "17O", "quadrupole_coupling_size_MHz": 1.96, "highest_NQR_line_MHz": 0.589}, "O2": {"Vzz_1e21_V_per_m2": -5.69, "asymmetry": 0.0, "isotope": "17O", "quadrupole_coupling_size_MHz": 3.53, "highest_NQR_line_MHz": 1.06}, "O3": {"Vzz_1e21_V_per_m2": 1.15, "asymmetry": 0.41, "isotope": "17O", "quadrupole_coupling_size_MHz": 0.711, "highest_NQR_line_MHz": 0.207}, "O4": {"Vzz_1e21_V_per_m2": 5.3, "asymmetry": 0.55, "isotope": "17O", "quadrupole_coupling_size_MHz": 3.28, "highest_NQR_line_MHz": 0.936}, "O5": {"Vzz_1e21_V_per_m2": 2.85, "asymmetry": 0.19, "isotope": "17O", "quadrupole_coupling_size_MHz": 1.77, "highest_NQR_line_MHz": 0.526}}}, "ground_state": {"method": "r²SCAN", "program": "dft", "energy_above_hull_meV_per_atom": 0, "magnetic_order": "none"}, "notes_on_the_results": {"notes": ["By Löwdin's projections, Bi's p orbital along the axis of Vzz holds 0.64 electrons, and the two across it 0.51 each on average. These counts move charge from anions to cations, so they compare only between sites with like neighbours, and to about 0.03 electron. In our tests an imbalance of under 0.2 electron followed the gradient poorly.", "The remaining notes are on the crystal's structure and ground state.", "Without spin–orbit coupling, a wide gap in r²SCAN of an oxide of Bi is typically within about 10% of the measured edge of absorption."]}, "run_times": {"this_property": ["r²SCAN single point with electric field gradients (48 atoms, 4×4×4 k-mesh, 800 eV cutoff): 64 s on 16 vCPUs (AMD EPYC).", "r²SCAN single point (48 atoms, 4×4×4 k-mesh): 26 s on 16 vCPUs (AMD EPYC).", "Together these used 24 vCPU-minutes."]}}